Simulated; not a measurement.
{"formula": "BaZnBi2", "space_group": "I4/mmm", "property": "surface energy and work function", "of": {"face": "(1 0 3)", "terminations": ["Bi, with Ba at 0.56 Å beneath it as cut", "Ba, with Zn at 0.43 Å beneath it as cut"]}, "method": {"name": "r²SCAN+rVV10 on a slab", "program": "dft", "known_error": "In our r²SCAN tests, work functions were 0.2 eV too low on average and up to 0.7 (37 faces of 16 crystals), and five elements' mean surface energies within 21% of measurement; compounds' are untested."}, "notes": ["The surface stress is rough: in our test on one face of a metal, it went from 0.8 to 1.9 N/m with the mesh and the thickness.", "The slab's two sides differ, so its energy and stress are their means, and any pair of numbers is in the order of the terminations.", "The slab is bare and stoichiometric. A learned potential (PET-OMat) chose its cut and starting positions, from which r²SCAN+rVV10 relaxed it, with its middle held. A reconstruction may have been missed, and no other thickness was tried.", "The values leave out spin–orbit coupling."], "values": {"mean_surface_energy_J_per_m2": 0.57, "work_function_eV": [3.57, 2.76], "mean_tensile_surface_stress_averaged_over_directions_N_per_m": 0.4, "outer_atoms_move_out_from_slab_middle_A": [{"Bi": 0.0}, {"Ba": -0.16}]}, "structure": {"cell": {"a": 4.608, "c": 23.812}, "sites": [["Ba", "4e", 0, 0, 0.1196], ["Zn", "4d", 0, 0.5, 0.25], ["Bi", "4c", 0, 0.5, 0], ["Bi", "4e", 0, 0, 0.3197]], "relaxed_in": "r²SCAN+rVV10", "starting_structure": "a calculated one from the Materials Project", "slab": {"atoms": 24, "thickness_A": 12.0, "surface_cell": {"a": 4.61, "b": 13.96, "gamma": 99.5}}}, "ground_state": {"method": "r²SCAN+rVV10", "program": "dft", "energy_above_hull_meV_per_atom": 1, "magnetic_order": "none"}, "notes_on_the_results": {"notes": ["The cut breaks 9.5 Ba–Bi (3.56 to 3.66 Å), 9.5 Ba–Zn (3.87 Å), 3.2 Bi–Bi (3.26 Å), 3.2 Zn–Bi (2.84 Å) and 3.2 Zn–Zn (3.26 Å) bonds per nm², for the two new faces together.", "Another cut of this face gives 0.58 J/m²."]}, "run_times": {"this_property": ["The learned potential PET-OMat, first guess at the structure, which DFT may not use (8 atoms): 13 s on 4 vCPUs (Intel Xeon).", "The learned potential PET-OMat, screening and relaxations of candidate slabs, 3 runs (at most 112 atoms): from 27 s (1 face) to 4.7 min (14 faces) on 16 vCPUs, summing to 6.1 min.", "r²SCAN+rVV10 relaxation in a fixed cell, 5 runs (cell with vacuum): from 56 s (16 atoms, 32 k-points, 11 steps) to 2.5 min (48 atoms, 16 k-points, 6 steps) on 16 vCPUs (AMD EPYC), summing to 8.0 min.", "r²SCAN+rVV10 single point, 10 runs: from 30 s (16 atoms, 72 k-points, cell with vacuum) to 2.0 min (48 atoms, 24 k-points, cell with vacuum) on 16 vCPUs (AMD EPYC), summing to 9.8 min.", "Together these used 6.4 vCPU-hours.", "These runs were for 5 cuts of its faces together."]}}